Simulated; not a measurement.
{"material": "YIn₃ on ZnS(110)", "family": "metallic compounds on III–V and II–VI semiconductors", "design": {"semiconductor": "ZnS", "face": "(110)", "contact": "YIn3"}, "name": "YIn₃ on ZnS(110)", "semiconductor": "ZnS", "semiconductor_face": "(110)", "contact": "YIn3", "contact_structure": "relaxed from COD 1539399", "contact_space_group": "Pm-3m", "spin": "none, so any magnetic order is left out", "terminating_element": null, "segregated_element": null, "method": "Periodic cells of alternating semiconductor and contact, each with two interfaces and its own orientation of the contact, which takes the strain. The learned potential PET-MAD chose each cell's endings and arrangement. Our DFT code then relaxed all but the semiconductor's middle in r²SCAN (PAW, 480 eV). A barrier joins r²SCAN's Fermi level to the bulk's HSE06 band edges through the electrostatic potential in that middle, with spin–orbit coupling in the valence edge. It and the interface energy are means of the cell's two interfaces. The interface energy is against the bulk semiconductor and the strained contact, whose strain energy is the learned potential's, at the chemical potentials given, which are in the middle of any range that is left free, and against the pure element for any added atoms. That with no reservoir has each cell at the potentials that favour it least, of those that the two crystals allow. A relaxation has settled once its forces are under 0.12 eV/Å and the next step promises under 0.03 eV, or once they are under 0.35 eV/Å and two steps have gained under 0.03 eV.", "check_against_measurements": {"summary": "This method failed its comparison with measurements on such contacts. Against 47 published barriers of cleanly laid contacts on III–V crystals, nearly all pure metals and two on an antimony-covered face, it was 0.30 eV off (root mean square), and 0.19 eV too low on average. The difference between two contacts on one crystal was 0.22 eV off, which is worse than the 0.17 eV of predicting none, though the difference between two semiconductors under one metal did beat that. These compounds, the ordered alloys and interface energies are unchecked. So these values are this method's, and aren't known to be a real contact's.", "properties": {}}, "notes": ["every interface is clean and at 0 K; the search lets the outer 3 to 4 Å of each crystal mix, which for a reactive metal can take up most or all of the contact, as that may be only 11 Å thick", "the search is short and can miss the lowest arrangement, and the barriers have no image lowering or band bending", "the k-mesh is shifted to leave out the zone's centre, so states at a band's very edge aren't sampled; a negative barrier means that the Fermi level lies in the band, and its size is rough", "VASP supplied the band edges' small steps from the k-mesh to the true extrema, and the spin–orbit shift", "the comparison with measurements above has no II–VI crystal; in a separate one, electron barriers on ZnS, ZnTe and CdTe were nearly 0.4 eV too low"], "caution": "Some of these results are doubtful; see the notes after them.", "electron_barrier_eV": 1.03, "hole_barrier_eV": 2.33, "hse06_band_gap_eV": 3.36, "interface_energy_J_per_m2": -0.33, "interface_energy_with_no_reservoir_J_per_m2": 0.79, "values_are": "means over the cells", "cells_without_a_result": 0, "barrier_standard_error_eV": 0.28, "barrier_standard_error_is": "from these cells' scatter", "chemical_potentials_against_the_elements_eV": {"Zn": -0.98, "S": -0.98, "Y": -1.08, "In": -0.36}, "cells": [{"contact_face": "(110)", "contact_strains_percent": [1.1, 1.1], "area_angstrom2": 61.6, "formula": "In26S43Y11Zn36", "electron_barrier_eV": 1.31, "hole_barrier_eV": 2.04, "interface_energy_J_per_m2": -0.38, "rough_electron_barriers_at_the_semiconductors_upper_and_lower_faces_from_the_field_in_its_middle_eV": [1.08, 1.54], "k_mesh": [4, 4, 1], "largest_force_eV_per_angstrom": 0.099, "relaxation_settled": true, "thickest_mixed_layer_angstrom": 2.1, "contact_atoms": 37, "contact_atoms_over_3.6_angstrom_from_the_semiconductors": 25, "structure_from_the_learned_potential": {"lattice_angstrom": [[3.81, 5.388, 0.0], [-7.62, 5.388, 0.0], [2.785, -2.111, 41.378]], "species": ["In", "Y", "In", "Y", "In", "In", "In", "In", "In", "Y", "Y", "Y", "In", "S", "S", "S", "S", "Zn", "S", "S", "Zn", "Zn", "Zn", "Zn", "Zn", "S", "S", "S", "S", "S", "S", "Zn", "Zn", "Zn", "S", "S", "S", "Zn", "Zn", "Zn", "S", "S", "S", "Zn", "Zn", "Zn", "S", "S", "S", "Zn", "Zn", "Zn", "S", "S", "S", "Zn", "Zn", "Zn", "S", "S", "S", "Zn", "Zn", "Zn", "S", "S", "S", "Zn", "Zn", "Zn", "S", "S", "S", "Zn", "Zn", "Zn", "Zn", "S", "Zn", "Zn", "S", "S", "Zn", "S", "S", "Zn", "S", "Y", "Zn", "S", "S", "Y", "S", "S", "In", "In", "In", "In", "In", "In", "In", "Y", "In", "Y", "In", "In", "In", "In", "In", "In", "Y", "Y", "In", "In", "In", "In"], "cartesian_positions_angstrom": [[1.847, 5.269, -16.492], [-3.864, 5.196, -16.552], [-2.055, 7.938, -16.303], [-0.1, 2.598, -16.397], [-6.675, 5.304, -14.91], [-4.848, 7.981, -14.847], [-3.012, 2.509, -14.83], [-1.046, 5.328, -14.707], [-3.716, 5.539, -13.391], [1.928, 5.146, -13.305], [-2.097, 8.244, -12.757], [-6.376, 6.975, -12.052], [-1.881, 2.527, -11.859], [-3.748, 9.914, -11.506], [0.212, 4.066, -11.51], [-3.888, 3.986, -11.329], [-1.913, 6.787, -9.795], [-0.036, 5.431, -9.552], [-5.676, 6.742, -9.483], [1.895, 6.762, -9.44], [-3.733, 5.427, -9.438], [-3.823, 10.808, -9.344], [-1.88, 8.008, -7.774], [-5.737, 8.131, -7.604], [-1.911, 2.731, -7.559], [-0.016, 4.08, -7.645], [-3.82, 4.037, -7.601], [-3.783, 9.38, -7.581], [-1.907, 6.752, -5.771], [-5.72, 6.75, -5.724], [-1.894, 1.337, -5.703], [-3.812, 5.4, -5.703], [-7.602, 5.384, -5.697], [-0.01, 5.399, -5.708], [-3.81, 4.041, -3.81], [-3.81, 9.429, -3.81], [0.0, 4.041, -3.81], [-1.905, 8.082, -3.81], [-5.715, 8.082, -3.81], [-1.905, 2.694, -3.81], [-1.905, 6.735, -1.905], [-5.715, 6.735, -1.905], [-1.905, 1.347, -1.905], [-3.81, 5.388, -1.905], [-3.81, 10.776, -1.905], [0.0, 5.388, -1.905], [-3.81, 4.041, 0.0], [-3.81, 9.429, 0.0], [0.0, 4.041, 0.0], [-1.905, 8.082, 0.0], [-5.715, 8.082, 0.0], [-1.905, 2.694, 0.0], [-1.905, 6.735, 1.905], [-5.715, 6.735, 1.905], [-1.905, 1.347, 1.905], [-3.81, 5.388, 1.905], [-7.62, 5.388, 1.905], [0.0, 5.388, 1.905], [-3.81, 4.041, 3.81], [-3.81, 9.429, 3.81], [0.0, 4.041, 3.81], [-1.905, 8.082, 3.81], [-5.715, 8.082, 3.81], [-1.905, 2.694, 3.81], [-1.907, 6.77, 5.778], [-5.72, 6.709, 5.691], [-1.898, 1.332, 5.702], [-3.796, 5.392, 5.71], [-7.62, 5.356, 5.723], [-0.015, 5.411, 5.68], [0.0, 4.033, 7.568], [-3.822, 9.403, 7.663], [-3.795, 4.068, 7.649], [-1.916, 2.715, 7.555], [-5.723, 8.07, 7.554], [-1.878, 8.091, 7.727], [-0.002, 5.388, 9.422], [-5.745, 6.608, 9.387], [3.678, 5.381, 9.547], [-3.723, 5.421, 9.533], [1.84, 6.8, 9.476], [-1.835, 6.808, 9.737], [-5.572, 7.84, 11.233], [0.0, 3.959, 11.345], [-4.113, 9.61, 11.554], [-2.02, 2.746, 11.376], [-3.651, 4.476, 11.674], [-1.484, 6.102, 12.496], [-5.844, 4.467, 12.648], [1.187, 6.791, 13.149], [-6.005, 6.789, 13.288], [1.588, 4.196, 13.67], [-2.298, 8.093, 14.137], [-0.93, 4.58, 14.644], [-2.028, 2.369, 15.442], [-4.408, 6.649, 15.372], [-3.946, 11.222, 16.692], [-5.757, 8.749, 16.904], [-1.802, 5.906, 16.953], [-0.739, 8.736, 16.444], [-3.012, 8.607, 18.394], [-4.868, 5.885, 18.43], [0.817, 5.778, 18.451], [-1.131, 3.107, 18.517], [-5.878, 8.538, 20.099], [-2.081, 5.808, 20.153], [-3.97, 11.197, 20.002], [-0.194, 8.497, 20.001], [-1.116, 3.115, 21.688], [-4.936, 5.849, 21.723], [0.796, 5.826, 21.748], [-3.011, 8.534, 21.682], [-3.959, 11.203, 23.303], [-0.166, 8.537, 23.314], [-5.845, 8.552, 23.377], [-2.07, 5.837, 23.343]]}, "structure_relaxed_in_r2scan": {"lattice_angstrom": [[3.81, 5.388, 0.0], [-7.62, 5.388, 0.0], [2.834, -2.125, 41.39]], "species": ["In", "Y", "In", "Y", "In", "In", "In", "In", "In", "Y", "Y", "Y", "In", "S", "S", "S", "S", "Zn", "S", "S", "Zn", "Zn", "Zn", "Zn", "Zn", "S", "S", "S", "S", "S", "S", "Zn", "Zn", "Zn", "S", "S", "S", "Zn", "Zn", "Zn", "S", "S", "S", "Zn", "Zn", "Zn", "S", "S", "S", "Zn", "Zn", "Zn", "S", "S", "S", "Zn", "Zn", "Zn", "S", "S", "S", "Zn", "Zn", "Zn", "S", "S", "S", "Zn", "Zn", "Zn", "S", "S", "S", "Zn", "Zn", "Zn", "Zn", "S", "Zn", "Zn", "S", "S", "Zn", "S", "S", "Zn", "S", "Y", "Zn", "S", "S", "Y", "S", "S", "In", "In", "In", "In", "In", "In", "In", "Y", "In", "Y", "In", "In", "In", "In", "In", "In", "Y", "Y", "In", "In", "In", "In"], "cartesian_positions_angstrom": [[1.824, 5.295, -16.497], [-3.922, 5.226, -16.601], [-2.059, 7.975, -16.255], [-0.113, 2.616, -16.386], [-6.707, 5.326, -14.884], [-4.861, 7.998, -14.865], [-3.039, 2.598, -14.865], [-1.073, 5.339, -14.729], [-3.688, 5.562, -13.39], [1.876, 5.187, -13.342], [-2.095, 8.249, -12.744], [-6.361, 6.936, -12.065], [-1.831, 2.511, -11.831], [-3.769, 9.908, -11.49], [0.251, 4.051, -11.474], [-3.851, 3.955, -11.338], [-1.91, 6.777, -9.781], [-0.023, 5.424, -9.547], [-5.673, 6.716, -9.471], [1.907, 6.756, -9.412], [-3.733, 5.408, -9.459], [-3.823, 10.789, -9.343], [-1.877, 7.999, -7.783], [-5.733, 8.116, -7.618], [-1.908, 2.726, -7.556], [-0.009, 4.069, -7.628], [-3.82, 4.029, -7.596], [-3.781, 9.368, -7.565], [-1.905, 6.749, -5.756], [-5.719, 6.746, -5.713], [-1.894, 1.335, -5.686], [-3.811, 5.4, -5.716], [-7.603, 5.385, -5.707], [-0.008, 5.401, -5.716], [-3.81, 4.041, -3.81], [-3.81, 9.429, -3.81], [0.0, 4.041, -3.81], [-1.905, 8.082, -3.81], [-5.715, 8.082, -3.81], [-1.905, 2.694, -3.81], [-1.905, 6.735, -1.905], [-5.715, 6.735, -1.905], [-1.905, 1.347, -1.905], [-3.81, 5.388, -1.905], [-3.81, 10.776, -1.905], [0.0, 5.388, -1.905], [-3.81, 4.041, 0.0], [-3.81, 9.429, 0.0], [0.0, 4.041, 0.0], [-1.905, 8.082, 0.0], [-5.715, 8.082, 0.0], [-1.905, 2.694, 0.0], [-1.905, 6.735, 1.905], [-5.715, 6.735, 1.905], [-1.905, 1.347, 1.905], [-3.81, 5.388, 1.905], [-7.62, 5.388, 1.905], [0.0, 5.388, 1.905], [-3.81, 4.041, 3.81], [-3.81, 9.429, 3.81], [0.0, 4.041, 3.81], [-1.905, 8.082, 3.81], [-5.715, 8.082, 3.81], [-1.905, 2.694, 3.81], [-1.906, 6.77, 5.768], [-5.719, 6.715, 5.69], [-1.899, 1.335, 5.701], [-3.796, 5.394, 5.719], [-7.619, 5.36, 5.732], [-0.015, 5.41, 5.692], [0.001, 4.031, 7.57], [-3.823, 9.412, 7.658], [-3.797, 4.068, 7.644], [-1.918, 2.711, 7.571], [-5.72, 8.073, 7.568], [-1.881, 8.092, 7.733], [-0.008, 5.377, 9.443], [-5.741, 6.619, 9.394], [3.677, 5.393, 9.556], [-3.724, 5.414, 9.552], [1.833, 6.801, 9.483], [-1.842, 6.802, 9.707], [-5.564, 7.851, 11.247], [-0.007, 3.958, 11.343], [-4.117, 9.627, 11.544], [-2.017, 2.744, 11.407], [-3.665, 4.462, 11.673], [-1.489, 6.11, 12.511], [-5.857, 4.457, 12.647], [1.177, 6.79, 13.172], [-6.013, 6.792, 13.278], [1.595, 4.199, 13.743], [-2.354, 8.077, 14.124], [-0.946, 4.588, 14.637], [-2.058, 2.363, 15.504], [-4.466, 6.624, 15.399], [-3.892, 11.15, 16.675], [-5.806, 8.749, 16.914], [-1.823, 5.884, 16.973], [-0.815, 8.72, 16.386], [-3.043, 8.587, 18.379], [-4.843, 5.859, 18.419], [0.828, 5.826, 18.366], [-1.089, 3.123, 18.538], [-5.854, 8.532, 20.066], [-2.049, 5.825, 20.134], [-3.948, 11.21, 19.971], [-0.159, 8.516, 19.925], [-1.107, 3.115, 21.693], [-4.9, 5.834, 21.675], [0.799, 5.84, 21.716], [-2.972, 8.561, 21.667], [-3.952, 11.23, 23.295], [-0.15, 8.525, 23.327], [-5.837, 8.545, 23.345], [-2.031, 5.85, 23.352]]}}, {"contact_face": "(110)", "contact_strains_percent": [-4.6, -4.6], "area_angstrom2": 82.1, "formula": "In38S54Y16Zn47", "electron_barrier_eV": 0.75, "hole_barrier_eV": 2.61, "interface_energy_J_per_m2": -0.28, "k_mesh": [4, 4, 1], "largest_force_eV_per_angstrom": 0.034, "relaxation_settled": true, "thickest_mixed_layer_angstrom": 1.9, "contact_atoms": 54, "contact_atoms_over_3.6_angstrom_from_the_semiconductors": 36, "structure_from_the_learned_potential": {"lattice_angstrom": [[7.62, 0.0, 0.0], [0.0, 10.776, 0.0], [0.478, -4.648, 41.256]], "species": ["In", "In", "In", "In", "In", "In", "In", "In", "Y", "Zn", "Y", "Y", "Y", "S", "S", "S", "S", "S", "S", "S", "S", "Zn", "Zn", "Zn", "Zn", "Zn", "Zn", "Zn", "Zn", "S", "S", "S", "S", "S", "S", "S", "S", "Zn", "Zn", "Zn", "Zn", "S", "S", "S", "S", "Zn", "Zn", "Zn", "Zn", "S", "S", "S", "S", "Zn", "Zn", "Zn", "Zn", "S", "S", "S", "S", "Zn", "Zn", "Zn", "Zn", "S", "S", "S", "S", "Zn", "Zn", "Zn", "Zn", "S", "S", "S", "S", "Zn", "Zn", "Zn", "Zn", "S", "S", "S", "S", "Zn", "Zn", "Zn", "Zn", "S", "S", "S", "Zn", "Zn", "S", "Zn", "Zn", "Zn", "Zn", "S", "Zn", "Zn", "S", "S", "S", "S", "S", "S", "Y", "Zn", "Y", "S", "Y", "S", "In", "S", "Zn", "In", "In", "In", "In", "In", "In", "In", "In", "Y", "Y", "Y", "In", "In", "In", "In", "In", "In", "In", "In", "In", "Y", "Y", "Y", "In", "In", "In", "In", "In", "In", "In", "In", "In", "Y", "Y", "Y", "In", "In", "In"], "cartesian_positions_angstrom": [[2.867, 4.928, -15.321], [3.05, 10.61, -15.003], [0.607, 8.632, -14.954], [5.708, 6.791, -14.727], [5.952, 1.633, -14.608], [1.438, 2.278, -14.31], [5.679, 4.257, -13.409], [2.905, 7.325, -13.361], [5.536, 9.572, -13.36], [2.054, 4.559, -12.786], [3.674, 1.61, -12.007], [0.141, 7.172, -11.734], [7.493, 1.756, -11.696], [7.596, 9.824, -11.605], [3.656, 9.758, -11.562], [0.066, 4.451, -11.493], [3.923, 4.203, -11.441], [1.862, 1.4, -9.682], [5.828, 6.86, -9.64], [5.67, 1.388, -9.642], [1.879, 6.817, -9.577], [3.877, 5.559, -9.562], [3.785, 10.626, -9.472], [7.575, 10.652, -9.41], [0.019, 5.419, -9.251], [1.95, 2.699, -7.707], [5.731, 8.057, -7.647], [5.66, 2.696, -7.677], [1.905, 8.057, -7.618], [3.812, 4.106, -7.696], [3.814, 9.403, -7.574], [0.007, 9.415, -7.543], [7.616, 3.964, -7.552], [5.711, 6.732, -5.736], [5.706, 1.368, -5.752], [1.907, 6.725, -5.72], [1.922, 1.376, -5.766], [0.007, 0.048, -5.668], [-0.003, 5.391, -5.682], [3.812, 0.015, -5.683], [3.811, 5.369, -5.717], [0.0, 9.429, -3.81], [0.0, 4.041, -3.81], [3.81, 9.429, -3.81], [3.81, 4.041, -3.81], [1.905, 2.694, -3.81], [1.905, 8.082, -3.81], [5.715, 2.694, -3.81], [5.715, 8.082, -3.81], [1.905, 1.347, -1.905], [1.905, 6.735, -1.905], [5.715, 1.347, -1.905], [5.715, 6.735, -1.905], [3.81, 5.388, -1.905], [3.81, 0.0, -1.905], [7.62, 5.388, -1.905], [7.62, 0.0, -1.905], [3.81, 4.041, 0.0], [3.81, 9.429, 0.0], [0.0, 4.041, 0.0], [0.0, 9.429, 0.0], [5.715, 8.082, 0.0], [5.715, 2.694, 0.0], [1.905, 8.082, 0.0], [1.905, 2.694, 0.0], [5.715, 6.735, 1.905], [5.715, 1.347, 1.905], [1.905, 6.735, 1.905], [1.905, 1.347, 1.905], [0.0, 0.0, 1.905], [0.0, 5.388, 1.905], [3.81, 0.0, 1.905], [3.81, 5.388, 1.905], [0.0, 9.429, 3.81], [0.0, 4.041, 3.81], [3.81, 9.429, 3.81], [3.81, 4.041, 3.81], [1.905, 2.694, 3.81], [1.905, 8.082, 3.81], [5.715, 2.694, 3.81], [5.715, 8.082, 3.81], [1.906, 1.324, 5.725], [1.877, 6.762, 5.742], [5.724, 1.294, 5.693], [5.725, 6.782, 5.758], [3.806, 5.473, 5.627], [3.807, -0.035, 5.728], [-0.016, 5.399, 5.697], [0.017, -0.045, 5.74], [3.799, 4.026, 7.445], [7.575, 4.011, 7.59], [3.804, 9.403, 7.672], [5.669, 2.656, 7.546], [1.885, 2.697, 7.592], [0.037, 9.457, 7.76], [5.744, 8.107, 7.685], [1.921, 8.05, 7.681], [3.974, 5.194, 9.334], [0.046, 5.23, 9.526], [5.505, 1.373, 9.469], [3.619, 10.709, 9.589], [7.546, 0.23, 9.535], [1.98, 6.627, 9.59], [1.887, 1.501, 9.576], [5.839, 6.786, 9.652], [4.009, 4.147, 11.392], [3.054, 9.424, 11.482], [0.143, 3.999, 11.519], [0.531, 8.026, 11.557], [2.118, 2.724, 11.645], [4.01, 6.904, 11.832], [7.135, 10.469, 11.786], [5.876, 2.219, 12.015], [6.21, 7.232, 13.239], [1.73, 10.934, 13.261], [1.918, 6.666, 13.411], [7.561, 5.286, 13.548], [2.896, 2.626, 14.354], [5.537, 3.962, 14.953], [6.432, 1.094, 15.084], [1.042, 9.472, 15.767], [3.412, 6.037, 15.859], [6.085, 7.561, 15.97], [0.893, 4.183, 15.914], [3.707, 0.311, 16.069], [0.999, 6.794, 17.851], [3.522, 3.185, 17.558], [6.165, 10.238, 17.846], [3.542, 8.531, 17.522], [6.122, 4.918, 17.754], [0.915, 1.423, 17.463], [1.029, 4.032, 19.393], [3.528, 0.496, 19.29], [6.088, 7.608, 19.496], [3.59, 5.824, 19.37], [6.09, 2.258, 19.347], [1.054, 9.462, 19.456], [6.136, 4.93, 21.179], [1.027, 1.372, 21.057], [3.563, 8.549, 21.069], [1.058, 6.732, 21.116], [3.583, 3.154, 21.056], [6.098, 10.352, 21.114], [6.118, 2.236, 22.808], [1.055, 9.482, 22.826], [3.565, 5.834, 22.822], [1.049, 3.993, 22.871], [3.576, 0.489, 22.737], [6.097, 7.654, 22.805], [3.654, 3.153, 24.514], [6.157, 10.32, 24.517], [0.979, 6.757, 24.424], [6.138, 4.964, 24.602], [1.001, 1.407, 24.541], [3.602, 8.519, 24.438]]}, "structure_relaxed_in_r2scan": {"lattice_angstrom": [[7.62, 0.0, 0.0], [0.0, 10.776, 0.0], [0.408, -4.656, 41.291]], "species": ["In", "In", "In", "In", "In", "In", "In", "In", "Y", "Zn", "Y", "Y", "Y", "S", "S", "S", "S", "S", "S", "S", "S", "Zn", "Zn", "Zn", "Zn", "Zn", "Zn", "Zn", "Zn", "S", "S", "S", "S", "S", "S", "S", "S", "Zn", "Zn", "Zn", "Zn", "S", "S", "S", "S", "Zn", "Zn", "Zn", "Zn", "S", "S", "S", "S", "Zn", "Zn", "Zn", "Zn", "S", "S", "S", "S", "Zn", "Zn", "Zn", "Zn", "S", "S", "S", "S", "Zn", "Zn", "Zn", "Zn", "S", "S", "S", "S", "Zn", "Zn", "Zn", "Zn", "S", "S", "S", "S", "Zn", "Zn", "Zn", "Zn", "S", "S", "S", "Zn", "Zn", "S", "Zn", "Zn", "Zn", "Zn", "S", "Zn", "Zn", "S", "S", "S", "S", "S", "S", "Y", "Zn", "Y", "S", "Y", "S", "In", "S", "Zn", "In", "In", "In", "In", "In", "In", "In", "In", "Y", "Y", "Y", "In", "In", "In", "In", "In", "In", "In", "In", "In", "Y", "Y", "Y", "In", "In", "In", "In", "In", "In", "In", "In", "In", "Y", "Y", "Y", "In", "In", "In"], "cartesian_positions_angstrom": [[2.99, 4.931, -15.318], [3.05, 10.679, -14.954], [0.638, 8.743, -14.93], [5.709, 6.764, -14.705], [5.909, 1.627, -14.616], [1.417, 2.431, -14.384], [5.734, 4.249, -13.333], [2.809, 7.301, -13.476], [5.504, 9.557, -13.396], [2.083, 4.659, -12.761], [3.676, 1.56, -12.036], [0.173, 7.171, -11.771], [7.494, 1.741, -11.776], [7.544, 9.811, -11.586], [3.665, 9.724, -11.519], [0.082, 4.439, -11.445], [3.927, 4.149, -11.416], [1.857, 1.378, -9.665], [5.822, 6.844, -9.619], [5.67, 1.387, -9.62], [1.886, 6.804, -9.561], [3.878, 5.545, -9.576], [3.804, 10.634, -9.451], [7.554, 10.668, -9.411], [0.015, 5.42, -9.243], [1.945, 2.695, -7.728], [5.73, 8.052, -7.657], [5.657, 2.702, -7.688], [1.904, 8.06, -7.632], [3.805, 4.102, -7.682], [3.815, 9.398, -7.557], [0.004, 9.416, -7.543], [7.614, 3.966, -7.534], [5.709, 6.731, -5.721], [5.705, 1.37, -5.74], [1.904, 6.728, -5.71], [1.921, 1.377, -5.755], [0.006, 0.051, -5.683], [-0.004, 5.398, -5.688], [3.81, 0.022, -5.691], [3.806, 5.372, -5.728], [0.0, 9.429, -3.81], [0.0, 4.041, -3.81], [3.81, 9.429, -3.81], [3.81, 4.041, -3.81], [1.905, 2.694, -3.81], [1.905, 8.082, -3.81], [5.715, 2.694, -3.81], [5.715, 8.082, -3.81], [1.905, 1.347, -1.905], [1.905, 6.735, -1.905], [5.715, 1.347, -1.905], [5.715, 6.735, -1.905], [3.81, 5.388, -1.905], [3.81, 0.0, -1.905], [7.62, 5.388, -1.905], [7.62, 0.0, -1.905], [3.81, 4.041, 0.0], [3.81, 9.429, 0.0], [0.0, 4.041, 0.0], [0.0, 9.429, 0.0], [5.715, 8.082, 0.0], [5.715, 2.694, 0.0], [1.905, 8.082, 0.0], [1.905, 2.694, 0.0], [5.715, 6.735, 1.905], [5.715, 1.347, 1.905], [1.905, 6.735, 1.905], [1.905, 1.347, 1.905], [0.0, 0.0, 1.905], [0.0, 5.388, 1.905], [3.81, 0.0, 1.905], [3.81, 5.388, 1.905], [0.0, 9.429, 3.81], [0.0, 4.041, 3.81], [3.81, 9.429, 3.81], [3.81, 4.041, 3.81], [1.905, 2.694, 3.81], [1.905, 8.082, 3.81], [5.715, 2.694, 3.81], [5.715, 8.082, 3.81], [1.902, 1.33, 5.713], [1.87, 6.764, 5.73], [5.718, 1.305, 5.691], [5.719, 6.788, 5.746], [3.801, 5.482, 5.63], [3.802, -0.025, 5.739], [-0.025, 5.4, 5.707], [0.011, -0.032, 5.746], [3.782, 4.033, 7.428], [7.567, 4.011, 7.582], [3.792, 9.414, 7.663], [5.652, 2.664, 7.57], [1.876, 2.696, 7.604], [0.027, 9.483, 7.741], [5.739, 8.135, 7.681], [1.902, 8.068, 7.677], [3.959, 5.25, 9.29], [0.024, 5.255, 9.517], [5.497, 1.383, 9.475], [3.609, 10.716, 9.606], [7.537, 0.256, 9.543], [1.952, 6.656, 9.559], [1.884, 1.507, 9.571], [5.825, 6.8, 9.601], [4.042, 4.204, 11.313], [3.093, 9.454, 11.514], [0.129, 4.006, 11.481], [0.607, 8.071, 11.603], [2.154, 2.804, 11.611], [4.078, 6.932, 11.852], [7.158, 10.503, 11.772], [5.854, 2.227, 12.073], [6.273, 7.275, 13.242], [1.672, 10.82, 13.436], [1.984, 6.632, 13.386], [7.584, 5.274, 13.523], [2.864, 2.575, 14.269], [5.486, 3.959, 14.908], [6.592, 1.08, 15.132], [1.0, 9.31, 15.86], [3.427, 6.03, 15.894], [6.081, 7.506, 16.015], [0.889, 4.102, 15.887], [3.765, 0.362, 16.034], [1.017, 6.711, 17.873], [3.522, 3.176, 17.596], [6.134, 10.253, 17.873], [3.519, 8.55, 17.502], [6.12, 4.877, 17.759], [0.96, 1.344, 17.545], [1.031, 4.001, 19.44], [3.55, 0.491, 19.332], [6.098, 7.587, 19.482], [3.607, 5.804, 19.387], [6.089, 2.246, 19.382], [1.044, 9.437, 19.436], [6.135, 4.924, 21.202], [1.025, 1.336, 21.065], [3.578, 8.533, 21.079], [1.066, 6.717, 21.128], [3.567, 3.149, 21.076], [6.107, 10.318, 21.129], [6.093, 2.206, 22.802], [1.052, 9.481, 22.832], [3.567, 5.816, 22.825], [1.036, 3.97, 22.92], [3.58, 0.474, 22.783], [6.126, 7.634, 22.823], [3.634, 3.181, 24.57], [6.181, 10.292, 24.548], [1.005, 6.737, 24.426], [6.123, 4.961, 24.589], [1.005, 1.397, 24.626], [3.609, 8.505, 24.47]]}}], "notes_on_the_results": {"notes": ["in cells 1 and 2 the two interfaces together are rich in the semiconductor's anions, as the search could choose among a face's endings and add atoms; a real contact with fewer to draw on could have another barrier", "in all of its cells the two crystals have mixed, so the interface isn't abrupt: the barrier there is that of the mixed layer found, and not of the contact's own crystal and face, and the interface energy includes the heat of that reaction, as far as this thin cell and short search let it go", "the search could add or remove atoms at the chemical potentials given, as if from a reservoir, and the interface energy includes what that gained; had the two crystals been their only source, with pure elements left over, the same cells would give 0.79 J/m², or less if those elements reacted in turn", "the calculated gap is 0.2 to 0.4 eV narrower than the measured one"]}, "run_times": ["structure search with the learned potential PET-MAD, 2 runs (116 to 155 atoms): 601 to 726 s each on 16 vCPUs (AMD EPYC, Intel Xeon).", "r²SCAN relaxation in our DFT code, 2 runs (116 to 155 atoms): 166 to 233 s each on 16 vCPUs (AMD EPYC, Intel Xeon).", "r²SCAN single point in our DFT code (116 atoms): 507 s on 16 vCPUs (AMD EPYC).", "r²SCAN single point in our DFT code (155 atoms): 104 s on 60 vCPUs (AMD EPYC)."]}